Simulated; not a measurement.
{"material": "amorphous Ge₂₁S₆₅Te₁₄", "family": "selector and phase-change alloys", "design": {"base": "S", "second": "Te", "second_percent": 14, "third": "Ge", "third_percent": 21, "fourth": null, "fourth_percent": 0}, "nominal_atomic_percent": {"Ge": 21.0, "S": 65.0, "Te": 14.0}, "method": "One cell of this glass, which learned potentials quenched from the melt and DFT then relaxed. One cell's values scatter about the glass's. The melts were cooled under a load, which was chosen to bring six trial glasses near their measured densities. So fast a quench leaves more disorder than a real glass has, and the composition may really crystallise or unmix. VASP then calculated the cells in r²SCAN+rVV10 at one k-point, without spin. A cell counts as relaxed if no force is over 0.15 eV/Å. A learned potential proposes how the ions follow a strain or a field, and directions in which it slides are pinned. That can leave one cell's modulus a fifth too high. The moduli are Voigt's averages, an upper bound. Neighbours are counted within 0.4 Å of the sum of their covalent radii but not across four-membered rings, and their means are over the atoms. The mean bond length averages each kind of bond's median. The formation energy is from the elements' crystals and molecules, whose runs had their own cutoff and k-meshes, with no correction. The electrons' responses are plain r²SCAN's. The spectrum is of independent electrons on a finer mesh, with the empty bands raised by HSE06's shift. Tauc's line is fitted where α is 100,000 to 400,000 per cm. The index is at 1550 nm, from that spectrum alone. The index leaves out the defects' absorption, below the Tauc gap or under 0.25 eV in r²SCAN. A nearly gapless cell's index can be a fifth from the others'.", "check_against_measurements": {"summary": "Against measurements on chalcogenide films and glasses, this method's mean error, and its root-mean-square error in a change, were: density 3% low and 4% (32 cases, and 1 with no value); Young's modulus 14% low and 20% (32 cases); index 7% high and 11% (18 cases); dielectric constant κ 4% high and 24% (8 cases, and 2 with no value); Tauc gap 22% low and 29% (27 cases). Over amorphous materials of all sorts, they were 1% high and 2% for 50 bond lengths, and 1% high and 13% for 53 coordination numbers. Between like materials the Tauc gap did no better than predicting no change. There were too few cases to judge dielectric constant κ. No formation energy or thermal conductivity was compared.", "properties": {"density": {"bar": "met", "least_change_taken_as_resolved": "10%"}, "Young's modulus": {"bar": "missed, with an error in a change of 20%, against a bar of 13% and 44% for predicting no change", "least_change_taken_as_resolved": "22%"}, "refractive index": {"bar": "missed, with an error in a change of 11%, against a bar of 3.5% and 22% for predicting no change", "least_change_taken_as_resolved": "13%"}, "mean bond length": {"bar": "missed, with an error in a change of 2.7% among films, against a bar of 2% and 22% for predicting no change", "least_change_taken_as_resolved": "4%"}, "mean coordination number": {"bar": "missed, with an error in a change of 13% (15% among films), against a bar of 10% and 69% for predicting no change", "least_change_taken_as_resolved": "17%"}}, "failed": {"Tauc gap, between like materials": "an error in a change of 29%, against a bar of 9% and 24% for predicting no change"}}, "atoms_in_the_cell": {"Ge": 21, "S": 65, "Te": 14}, "density_g_per_cm3": 3.115, "youngs_modulus_gpa": 14.06, "mean_coordination": 2.48, "mean_bond_length_angstrom": 2.294, "formation_energy_ev_per_atom": -0.135, "bulk_modulus_gpa": 10.098, "shear_modulus_gpa": 5.544, "failures": [], "structure_from_the_learned_potential": {"cubic_cell_side_angstrom": 14.259, "positions_angstrom": {"Ge": [[10.79, 11.625, 7.227], [10.9, 10.382, 4.064], [7.007, 6.36, 3.682], [9.435, 13.215, 5.336], [1.381, 4.948, 5.154], [6.917, 13.234, 13.444], [1.174, 13.189, 8.012], [13.471, 10.622, 8.97], [1.682, 1.455, 5.55], [0.55, 7.283, 8.176], [11.624, 13.205, 13.858], [7.942, 5.376, 6.805], [6.038, 8.088, 6.392], [12.117, 7.995, 1.938], [9.542, 1.061, 13.79], [3.186, 12.461, 5.386], [8.516, 4.332, 13.614], [3.349, 9.159, 6.614], [13.021, 4.909, 9.984], [10.697, 3.585, 7.834], [10.18, 5.87, 11.686]], "S": [[4.825, 12.683, 12.867], [8.27, 12.053, 12.147], [5.226, 12.578, 4.461], [6.985, 8.7, 11.767], [12.082, 5.741, 1.648], [9.783, 6.159, 5.81], [9.94, 3.015, 0.512], [5.4, 0.368, 4.315], [0.848, 5.695, 9.731], [1.786, 5.903, 3.245], [3.653, 7.449, 11.43], [8.436, 3.567, 7.97], [2.221, 8.763, 8.471], [11.454, 5.586, 8.56], [0.742, 13.221, 10.203], [6.695, 12.825, 1.382], [11.45, 11.523, 9.334], [5.518, 3.147, 10.377], [2.789, 8.757, 12.724], [0.606, 0.984, 7.447], [8.567, 0.931, 4.743], [3.629, 2.558, 5.809], [14.079, 2.322, 13.321], [12.347, 8.343, 13.963], [7.425, 1.105, 13.075], [13.248, 2.715, 9.632], [5.305, 6.142, 2.202], [11.061, 9.669, 6.183], [13.195, 10.156, 13.609], [13.609, 13.412, 0.609], [5.321, 10.014, 7.253], [14.254, 11.535, 7.09], [8.88, 4.08, 11.409], [11.133, 0.482, 12.321], [5.188, 9.527, 0.928], [8.991, 9.073, 11.476], [2.481, 10.386, 4.938], [13.015, 8.451, 8.879], [9.457, 6.397, 13.732], [10.192, 8.678, 2.816], [11.286, 2.134, 9.436], [11.535, 3.002, 5.909], [14.257, 6.466, 6.184], [12.363, 5.486, 12.02], [9.898, 13.642, 0.97], [7.21, 8.424, 4.535], [9.228, 11.789, 3.641], [1.819, 13.859, 4.275], [9.739, 7.594, 10.286], [12.876, 11.08, 3.281], [8.72, 5.749, 2.484], [8.632, 12.235, 7.173], [6.807, 14.094, 9.234], [3.349, 12.799, 7.579], [11.702, 11.277, 12.722], [6.486, 4.098, 0.075], [7.086, 7.015, 8.031], [12.216, 4.914, 3.477], [11.561, 13.323, 5.975], [0.406, 2.956, 4.55], [4.061, 7.236, 5.776], [6.496, 4.786, 5.214], [2.834, 4.201, 6.737], [0.649, 11.202, 10.592], [6.756, 0.951, 5.713]], "Te": [[1.787, 7.652, 0.312], [13.468, 1.45, 1.233], [5.137, 5.804, 12.894], [13.997, 8.926, 3.436], [0.944, 4.372, 13.959], [4.319, 13.045, 1.037], [3.526, 3.68, 11.703], [3.854, 8.059, 2.366], [6.903, 8.053, 14.151], [9.948, 4.276, 4.295], [2.916, 3.363, 1.352], [4.778, 1.123, 9.288], [3.765, 1.586, 13.666], [6.654, 11.952, 10.352]]}}, "structure_relaxed_by_dft": {"cubic_cell_side_angstrom": 14.221, "positions_angstrom": {"Ge": [[10.723, 11.56, 7.227], [10.818, 10.338, 4.073], [6.957, 6.333, 3.656], [9.379, 13.179, 5.337], [1.431, 4.948, 5.173], [6.972, 13.26, 13.355], [1.152, 13.153, 7.983], [13.403, 10.608, 8.993], [1.687, 1.454, 5.519], [0.538, 7.287, 8.198], [11.636, 13.102, 13.829], [7.874, 5.354, 6.806], [5.984, 8.059, 6.377], [12.055, 7.967, 1.91], [9.595, 1.071, 13.674], [3.162, 12.428, 5.346], [8.465, 4.297, 13.601], [3.294, 9.149, 6.586], [12.984, 4.888, 10.006], [10.663, 3.566, 7.862], [10.117, 5.841, 11.652]], "S": [[4.925, 12.643, 12.667], [8.34, 12.011, 12.101], [5.2, 12.514, 4.406], [6.964, 8.722, 11.673], [12.027, 5.696, 1.641], [9.712, 6.172, 5.826], [9.944, 3.001, 0.498], [5.38, 0.34, 4.248], [0.843, 5.721, 9.774], [1.854, 5.908, 3.269], [3.887, 7.635, 11.426], [8.392, 3.526, 7.949], [2.219, 8.756, 8.486], [11.407, 5.583, 8.578], [0.718, 13.218, 10.178], [6.654, 12.989, 1.33], [11.363, 11.488, 9.344], [5.404, 3.184, 10.281], [2.796, 8.825, 12.673], [0.553, 0.971, 7.388], [8.532, 0.966, 4.808], [3.636, 2.537, 5.829], [14.007, 2.291, 13.439], [12.336, 8.261, 13.892], [7.547, 1.132, 12.792], [13.232, 2.701, 9.587], [5.316, 6.182, 2.105], [10.996, 9.595, 6.188], [13.208, 10.061, 13.53], [13.6, 13.292, 0.671], [5.275, 10.003, 7.221], [14.194, 11.478, 7.086], [8.775, 4.068, 11.38], [11.266, 0.46, 12.295], [5.214, 9.575, 0.877], [8.999, 9.061, 11.451], [2.42, 10.357, 4.894], [12.938, 8.442, 8.871], [9.414, 6.372, 13.709], [10.117, 8.662, 2.77], [11.263, 2.135, 9.485], [11.569, 3.051, 5.942], [0.027, 6.469, 6.197], [12.274, 5.353, 12.05], [9.845, 13.593, 0.903], [7.174, 8.396, 4.525], [9.155, 11.761, 3.628], [1.814, 13.828, 4.224], [9.708, 7.573, 10.257], [12.795, 11.04, 3.314], [8.701, 5.69, 2.504], [8.559, 12.178, 7.164], [6.814, 14.055, 9.167], [3.333, 12.774, 7.539], [11.675, 11.165, 12.698], [6.441, 4.083, 0.126], [7.021, 6.993, 8.04], [12.167, 4.909, 3.476], [11.514, 13.262, 5.982], [0.421, 2.984, 4.527], [4.003, 7.209, 5.759], [6.419, 4.774, 5.208], [2.84, 4.161, 6.783], [0.623, 11.212, 10.61], [6.688, 0.934, 5.697]], "Te": [[1.854, 7.671, 0.26], [13.334, 1.339, 1.331], [5.08, 5.774, 12.847], [13.916, 8.892, 3.425], [1.034, 4.241, 14.113], [4.264, 13.126, 0.883], [3.419, 3.68, 11.66], [3.891, 8.114, 2.344], [6.878, 8.075, 14.061], [9.925, 4.288, 4.336], [3.076, 3.171, 1.394], [4.821, 1.152, 9.143], [3.853, 1.466, 13.574], [6.677, 11.932, 10.375]]}}, "run_times": ["melt and quench on a learned NEP in LAMMPS, and an anneal on PET-MAD-S 1.6, 6 runs (100 atoms): 1,156 to 1,304 s each on 4 vCPUs (AMD EPYC).", "r²SCAN+rVV10 relaxation in VASP, 6 runs (100 atoms): 646 to 2,484 s each on 16 vCPUs (AMD EPYC, Intel Xeon).", "r²SCAN response to a field in VASP, 4 runs (100 atoms): 1,973 to 3,849 s each on 16 vCPUs (AMD EPYC).", "r²SCAN+rVV10 force constants in VASP, 4 runs (100 atoms): 475 to 656 s each on 16 vCPUs (AMD EPYC, Intel Xeon).", "r²SCAN+rVV10 elastic constants in VASP, 6 runs (100 atoms): 938 to 2,103 s each on 16 vCPUs (AMD EPYC).", "HSE06 levels in VASP, 4 runs (100 atoms): 181 to 219 s each on 16 vCPUs (AMD EPYC, Intel Xeon).", "r²SCAN optical spectrum in VASP, 4 runs (100 atoms): 483 to 854 s each on 16 vCPUs (AMD EPYC)."]}